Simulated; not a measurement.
{"step": "W(OH)Cl4* → WCl4* + OH*", "face": "tetragonal WSi₂(112)", "about": "Part of a network of reactions for the thermal atomic layer deposition of WSi2 on itself. The slab was cut from the crystal at rev-vdW-DF2's lattice (a = 3.226, c = 7.858 Å), and is 8.4 Å thick, with its lowest 57% of atoms held and Si outermost. In rev-vdW-DF2 it had the lowest surface energy of 19 endings of 9 low-index faces that aren't polar, each in its smallest cell, at chemical potentials midway between those of the film's equilibria with its two neighbouring solids. In rev-vdW-DF2's tests of this slab with Cl, CO and an adatom, a finer k-mesh than the energies' moved an energy of adsorption by up to 0.005 eV (0.3%), a wider cell (where the site was the same) by 0.04 eV (2.4%), and more held layers by 0.09 eV (5.5%), where the percentages are of those energies' mean size. Its outer atoms shift off their symmetric places, in patterns that lie within 0.02 eV a cell of one another. The film is taken to be this form of the crystal, though it may grow in another, or be amorphous.", "method": "Plane-wave PAW DFT in our DFT code. rev-vdW-DF2 made the structures and vibrations, from starts that learned potentials proposed, and r²SCAN+rVV10, optB88-vdW and RPBE are single points on those structures. optB88-vdW is close kin to rev-vdW-DF2, so their agreement shows little, and RPBE has no dispersion, so it binds large fragments too weakly. A star marks what is adsorbed. Each fragment is alone in its cell on a clean face, where a film that grows is crowded and rough. Energies are electronic, with no zero-point energy unless they say so. The slab is W24Si60, with its lowest 48 atoms held, in a cell of 1.24 nm² by 25 Å, with a dipole correction. Its k-mesh is 2×2 shifted for structures and 3×3 for energies, which are extrapolated from a Gaussian smearing of 0.2 eV. Each energy had a search for lower electronic states. rev-vdW-DF2's also tested for a magnet, and the other methods have spin only where it found one. Wavenumbers are with the slab held still, so by the reduced mass the stretch of a bond to one of its atoms is too low, by up to about half where that atom is much the lighter. Reactants and products are each at their lowest found, and apart, from runs that aren't among those timed here. Atoms count as bonded within 1.22 times the sum of their covalent radii plus 0.1 Å, and hollows of different stacking aren't told apart.", "search": "The learned potential PET-MAD began 18 scans and 40 guesses with the bonds half made, and refined the lowest, which it also tried at 24 other places. Another learned potential climbed from 32 copies of the lowest tops. DFT tried 4 of the lowest paths, and a lower one may exist. Moves between sites and conformers are taken to be faster than the step. One calculator jumped between all these structures, which is the likely cause of any warning on its trajectory's energy.", "known_errors": ["Against 15 barriers of small molecules on Ru, Rh, Ir and NiAl, derived from measurements (three are those of functionals that match molecular beams, one of them RPBE), the mean absolute error was 0.41 eV (46% of the mean size) in rev-vdW-DF2, 0.50 (55%) in r²SCAN+rVV10, 0.35 (39%) in optB88-vdW and 0.16 (18%) in RPBE. On average rev-vdW-DF2 put the 7 from the gas 0.56 eV (77%) too low, the 5 splittings on the surface 0.29 eV (31%) too low and the 3 recombinations 0.28 eV (22%) too high. In rev-vdW-DF2, 29 differences between them of over 0.2 eV (0.87 on average) were 58% off, and 86% had the right sign. So rev-vdW-DF2 missed our pass mark (0.2 eV and 25%, with differences under 50% off and 85% right in sign). RPBE met it. Trends between faces are barely tested. No measured case had a halogen, a precursor or a large ligand, or was on Mo or a silicide.", "In all 26 whole reactions that were checked against tabulated enthalpies (of metal halides, carbonyls and RuO₄), all four methods put the way from the gaseous precursor to the film too far uphill, by a mean 1.6 to 1.9 eV a molecule (47% to 57% of the mean size). Their spread doesn't show this error, and how it's shared among the steps is unknown.", "A random 162 steps were searched again on PET-MAD alone, about three times as hard and from another seed. In rev-vdW-DF2 its top was over 0.1 eV lower (about 14% of a typical barrier) in 24, and that much higher in 11. Only 10 of the lower ones were converged saddles that lead to the products, and those were at most 0.5 eV lower.", "As a test of the program alone, VASP made r²SCAN+rVV10 single points on the same structures for 1099 steps of smaller fragments without spin. Its barriers differed from our DFT code's by a mean 0.004 eV (0.6% of their mean size), and by at most 0.03."], "outcome": "The top is a saddle that was converged on DFT's forces, with a negative curvature along its mode. DFT relaxations from its two sides gave the structures before and after it. Those could stop at 0.05 eV/Å, so either may be a shelf and no true minimum.", "top_above_the_reactants_eV": {"rev-vdW-DF2": 0.33, "r²SCAN+rVV10": 0.48, "optB88-vdW": 0.36, "RPBE": 0.22, "range": "0.26 eV, 75% of their mean size (0.15 eV without RPBE)"}, "rates": {"about": "By transition-state theory, at kT/h over the highest in free energy of the top and the two sides, with no tunnelling, diffusion or count of equivalent paths. Where two fragments meet, a constant is per site, and is to be multiplied by both coverages. The adsorbate's atoms vibrate harmonically on a rigid slab, with imaginary modes and those under 50 cm⁻¹ raised to that, which understates the entropy of what is loosely bound.", "°C": [200, 300, 400], "forward": {"rev-vdW-DF2_zero_point_change_to_the_top_eV": -0.03, "rev-vdW-DF2_prefactor_over_the_top_at_300_°C_per_s": "2.3e+13", "log10_rate_constant_per_s": {"rev-vdW-DF2": [10.2, 10.8, 11.2], "r²SCAN+rVV10": [8.5, 9.4, 10.0], "optB88-vdW": [9.9, 10.5, 11.0], "RPBE": [11.3, 11.7, 12.0], "range": [2.8, 2.3, 2.0], "range_without_RPBE": [1.7, 1.4, 1.2]}}}, "in_rev-vdW-DF2": {"apart": {"W(OH)Cl4*": "W to 2 Si and 1 W; Cl to 1 Si (×3); O to 1 Si", "OH*": "O to 1 Si"}, "along_the_path": {"before": {"eV_against_the_top_on_the_structures_mesh": -0.27, "parting_W1–O6_Å": 2.27, "bonded": "W to 2 Si and 1 W; Cl to 1 Si (×2); O to 1 Si"}, "top": {"eV_against_the_top_on_the_structures_mesh": 0.0, "parting_W1–O6_Å": 3.16, "bonded": "W to 2 Si and 1 W; Cl to 1 Si (×2); O to 1 Si"}, "after": {"eV_against_the_top_on_the_structures_mesh": -0.31, "parting_W1–O6_Å": 3.63, "bonded": "W to 2 Si and 1 W; Cl to 1 Si (×2); O to 1 Si"}}, "at_the_top": {"bonds_to_the_slab_Å": {"W1–Si(s)": [2.48, 2.59], "W1–W(s)": [2.97], "Cl2–Si(s)": [2.27], "Cl3–Si(s)": [2.37], "O6–Si(s)": [1.66]}, "own_bonds_Å": {"W1–Cl2": 2.47, "W1–Cl3": 2.55, "W1–Cl4": 2.37, "W1–Cl5": 2.36, "O6–H7": 0.97}, "bader_charge_e": -1.74, "bader_charges_e": {"W1": 1.24, "Cl2": -0.58, "Cl3": -0.6, "Cl4": -0.51, "Cl5": -0.49, "O6": -1.4, "H7": 0.6}, "work_function_eV": {"clean": 4.63, "with_it": 5.36}, "d_band_centre_of_the_bonded_atoms_when_clean_eV": -0.31, "largest_move_of_a_slab_atom_Å": 0.81, "wavenumbers_cm-1": "236i 50 52 70 92 101 119 122 126 143 155 167 176 206 237 280 298 320 617 704 3687", "structure_Å": "W1 0.00 0.00 1.58; Cl2 -0.24 2.37 2.22; Cl3 -0.09 -2.53 1.93; Cl4 -0.80 -0.23 3.79; Cl5 2.21 0.04 2.39; O6 -3.02 -0.90 1.80; H7 -2.78 -1.63 2.39; W(s) -1.17 0.32 -1.13; Si(s) 1.24 -0.62 -0.48; Si(s) 0.43 2.06 0.07; Si(s) 0.23 -3.90 0.02; Si(s) -2.93 -0.98 0.15"}}, "notes": ["WCl4* has no energy, as it relaxed to WCl2* + 2 Cl*."], "doubts": ["Some of these results are doubtful; see the notes after them."], "notes_on_the_results": {"doubts": ["W(OH)Cl4* moves an atom of the slab by 1.09 Å, so it doesn't simply lie on the face as that was cut.", "The top moves an atom of the slab by 0.81 Å, so it doesn't simply lie on the face as that was cut."]}, "run_times": ["a search for a fragment's poses with the learned potential PET-MAD (91 atoms): 908 s on 16 vCPUs (AMD EPYC).", "a search for a step's saddles with the learned potential PET-MAD (91 atoms): 689 s on 16 vCPUs (AMD EPYC).", "rev-vdW-DF2 search for a saddle and its ends in our DFT code, with the learned potential PET-MAD choosing the steps, 2 runs (91 atoms): 792 to 857 s each on 16 vCPUs (AMD EPYC).", "rev-vdW-DF2 relaxation of a slab in our DFT code (84 atoms): 26 s on 16 vCPUs (AMD EPYC).", "rev-vdW-DF2 single point on a slab in our DFT code, with a search for lower electronic states, 3 runs (84 to 91 atoms): 16 to 436 s each on 16 vCPUs (AMD EPYC).", "r²SCAN+rVV10 single point on a slab in our DFT code, with a search for lower electronic states, 2 runs (84 to 91 atoms): 82 to 213 s each on 16 vCPUs (AMD EPYC).", "optB88-vdW single point on a slab in our DFT code, with a search for lower electronic states, 2 runs (84 to 91 atoms): 29 to 54 s each on 16 vCPUs (AMD EPYC).", "RPBE single point on a slab in our DFT code, with a search for lower electronic states, 2 runs (84 to 91 atoms): 19 to 46 s each on 16 vCPUs (AMD EPYC).", "searches for saddles and their ends with a learned potential, and not DFT (91 atoms): 31 s on one shared H100.", "rev-vdW-DF2 force constants of an adsorbate by finite differences in our DFT code, 2 runs (91 atoms): 288 to 390 s each on 16 vCPUs (AMD EPYC)."]}